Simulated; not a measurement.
{"series": "Selective deposition: Mo(PhEt)₂ [bis(ethylbenzene)molybdenum], after each inhibitor, on two surfaces. The first is bare Mo(110), and the second is amorphous SiO₂ with 4.1 OH per nm²", "what_changes": "the inhibitor", "about": "These values are gathered from the members' own records, and the series may have further members that aren't given here. A pair of members is compared in the methods that have both. The methods disagree on it if two put it in opposite orders, each by more than any stated margin, and it's otherwise too close to tell if one is within that margin. Signs are counted likewise. A percentage is null where the mean size is within the margin. Agreement between methods doesn't show that they're right.", "quantities": [{"quantity": "the inhibitor's binding energy on the first clean surface less that on the second, in eV, which is negative where the first binds it more strongly", "methods_and_checks": ["Plane-wave PAW DFT, on periodic slabs. Learned potentials quenched any glass and proposed the poses and paths, and r²SCAN+rVV10 refined the lowest, so it gives the structures, bond lengths and charges. The other functionals' energies are single points on those structures, with hybrids only where the slab has a gap. A lower pose or path may exist, and only a few sorts of first reaction were searched. This method's transition states missed our check against measurements: r²SCAN+rVV10 put 18 of 19, mostly of small molecules on silicon and metals, lower against the gas than experiments do, and was off by 0.38 eV on average (76% of their mean size, or 3.7 decades in a rate at 250 °C), and rev-vdW-DF2 by 0.30 eV (59%). A second check judged r²SCAN+rVV10's mean errors by pass marks that we fixed beforehand. Its measurements are mostly of small molecules, and its desorptions mostly of weakly bound ones, near 200 K. The 55 free-energy barriers to desorption from metals were 22% off, mostly too high, which passes, but is no better than guessing one value for all (rev-vdW-DF2 was 30% off, mostly too low, and misses). Without Au and Ag r²SCAN+rVV10's error is 32%, which would miss. The 31 on bare oxides and graphite were 18% off, which passes (rev-vdW-DF2 was 29% off, and misses). The 20 prefactors of desorption were 1.5 decades off, mostly too high, which only just passes, but is no better than guessing one value for all. The 16 free-energy barriers to a first reaction on metals were 26% off, mostly too low, which misses (rev-vdW-DF2 was 26% off, mostly too low, and misses). The 14 free-energy barriers to a layer's decomposition on metals were 51% off, mostly too high, which misses, and is no better than guessing one value for all (rev-vdW-DF2 was 50% off, and misses). The worst was four times too high, in a perfect layer that left its fragments no free site, and 3 more layers gave no value. The 10 chances that a precursor reacts at a collision were 4.2 decades off, too high in 8, which misses, and is no better than guessing one value for all (rev-vdW-DF2 was 4.0 decades off, too high in 8, and misses). About half of those references are our estimates from the dose that saturates a face, whereas the calculation is for its best site. The 12 chances that H₂ or CH₄ reacts at a collision with a metal were 1.6 decades off, too high in 12, which passes (rev-vdW-DF2 was 1.0 decades off, too high in 10, and passes). The 43 full layers' densities were 27% off, which misses. On metals the outcome was right for 42 of 43 molecules that react on heating, and 18 of 27 that leave whole, which misses. Another 5 of its slowest cases hadn't ended. No rate was checked for a precursor of Mo, Ru or Hf, on a native oxide, or for any precursor on a layer. These are calculated steps on ideal slabs, and no forecast of whether or where a film grows, even where the methods agree. A rule that we built on such steps called 22 of 50 published cases of selective deposition rightly (44%), where always saying “no selectivity” gets 25."], "members": [{"member": "AcOH [acetic acid]", "note": "Its binding on Mo(110) has these doubts. The bound molecule has a bond far longer than in the gas (C–O, by 20%), so it's only loosely called whole.", "r²SCAN+rVV10": -0.84, "rev-vdW-DF2": -0.64, "optB88-vdW": -0.54}, {"member": "BuPO₃H₂ [butylphosphonic acid]", "r²SCAN+rVV10": -0.39, "rev-vdW-DF2": -0.23, "optB88-vdW": -0.11}, {"member": "BuSH [butanethiol]", "r²SCAN+rVV10": -1.11, "rev-vdW-DF2": -0.96, "optB88-vdW": -0.7}, {"member": "EtOH [ethanol]", "r²SCAN+rVV10": -0.09, "rev-vdW-DF2": 0.05, "optB88-vdW": 0.15}, {"member": "Hacac [acetylacetone (enol)]", "r²SCAN+rVV10": -1.77, "rev-vdW-DF2": -1.48, "optB88-vdW": -1.11}, {"member": "Si(nPr)(OMe)₃ [trimethoxy(propyl)silane]", "note": "Its binding on Mo(110) has these doubts. The bound molecule has a bond far longer than in the gas (Si–O, by 22%), so it's only loosely called whole.", "r²SCAN+rVV10": -0.61, "rev-vdW-DF2": -0.4, "optB88-vdW": -0.08}, {"member": "SiMe₂(NMe₂)₂ [bis(dimethylamino)dimethylsilane]", "note": "Its binding on Mo(110) has these doubts. The bound molecule comes within 3.0 Å of its periodic image, so its energy includes that contact.", "r²SCAN+rVV10": -0.54, "rev-vdW-DF2": -0.32, "optB88-vdW": -0.01}, {"member": "SiMe₃(NMe₂) [(dimethylamino)trimethylsilane]", "r²SCAN+rVV10": -0.25, "rev-vdW-DF2": -0.04, "optB88-vdW": 0.15}, {"member": "aniline", "r²SCAN+rVV10": -2.34, "rev-vdW-DF2": -2.13, "optB88-vdW": -1.64}, {"member": "butanal", "r²SCAN+rVV10": -1.41, "rev-vdW-DF2": -1.17, "optB88-vdW": -0.89}, {"member": "hexyne [3-hexyne]", "r²SCAN+rVV10": -3.64, "rev-vdW-DF2": -3.31, "optB88-vdW": -2.99}, {"member": "pyridine", "r²SCAN+rVV10": -2.0, "rev-vdW-DF2": -1.71, "optB88-vdW": -1.34}], "agreement": {"margin": 0.05, "all methods": {"on_each_member's_sign": {"agree": 9, "disagree": 2, "too_close_to_tell": 1}, "on_each_pair's_order": {"agree": 63, "disagree": 1, "too_close_to_tell": 2}}, "rev-vdW-DF2 against r²SCAN+rVV10": {"on_each_member's_sign": {"agree": 10, "disagree": 0, "too_close_to_tell": 2}, "on_each_pair's_order": {"agree": 66, "disagree": 0}, "mean_difference": 0.221, "mean_absolute_difference_as_percent_of_the_mean_size": 17.7, "mean_absolute_difference_in_changes_between_members_as_percent_of_their_mean_size": 5.8}, "optB88-vdW against r²SCAN+rVV10": {"on_each_member's_sign": {"agree": 9, "disagree": 2, "too_close_to_tell": 1}, "on_each_pair's_order": {"agree": 63, "disagree": 1, "too_close_to_tell": 2}, "mean_difference": 0.49, "mean_absolute_difference_as_percent_of_the_mean_size": 39.2, "mean_absolute_difference_in_changes_between_members_as_percent_of_their_mean_size": 16.2}}}]}